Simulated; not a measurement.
{"formula": "Ni3Sn", "space_group": "Fm-3m", "property": "orbital make-up of the electronic states", "method": {"name": "r²SCAN, with Löwdin's projections of the states", "program": "our DFT code", "known_error": "In our tests on 61 crystals, our DFT code and VASP agreed within 0.05 eV on a centre and 1 point on a share nine times in ten, but another choice of orbitals often changes a share by 10 to 60% of itself, and typically moves a centre by 0.1 eV, or by 0.3 for an early metal's d and 0.7 for a metal's p."}, "notes": ["Our DFT code projects the states on free atoms' orbitals, made orthogonal by Löwdin's method, and our own script averages over energy, so counts and shares are approximate.", "A shell's centre is the mean energy of the middle 80% of its filled states, over all its element's atoms, and its marks are the means around their 10% and 90% points. Its count includes its share of the bonds, so a formally empty shell has one too.", "Energies are from the Fermi level, and states are counted down to −12 eV, or −17 for Sn 5s and Sn 5p. A shell may have gaps between its marks, so its centre is a mean and needn't be a level. Weight in a distant band can pull a mark far out, and the centre too.", "Densities of states are of both spins, and are converged to about 5%, except beside narrow peaks and in dips. Those at the Fermi level are averaged over about 0.1 eV, so beside a steep edge they take in its tail.", "The rest of the states lies in shells that aren't named, such as most elements' outer s, or in no orbital, as between the atoms. Most metals' empty p shells aren't projected on, so their neighbours' counts and shares take in part of that weight.", "These states are calculated without spin–orbit coupling, which would split Sn 5p."], "caution": "The crystal's structure or ground state is in some doubt; see the notes after the results.", "structure": {"cell": {"a": 5.864}, "sites": [["Ni", "4a", 0, 0, 0], ["Ni", "8c", 0.25, 0.25, 0.25], ["Sn", "4b", 0.5, 0.5, 0.5]], "relaxed_in": "r²SCAN", "starting_structure": "a calculated one from the Materials Project"}, "values": {"filled_shells": {"Ni 3d": {"electrons_per_atom": 9.0, "centre_eV": -1.72, "lower_mark_eV": -3.4, "upper_mark_eV": -0.6}, "Sn 5s": {"electrons_per_atom": 1.4, "centre_eV": -8.85, "lower_mark_eV": -10.5, "upper_mark_eV": -4.8}, "Sn 5p": {"electrons_per_atom": 3.1, "centre_eV": -4.42, "lower_mark_eV": -6.6, "upper_mark_eV": -1.9}}, "states_at_the_fermi_level_per_eV_per_atom": 0.65, "mean_states_per_eV_per_atom_in_ranges_from_the_fermi_level": {"−1.5 to 0 eV": 2.0, "−0.3 to 0 eV": 0.81, "0 to 0.3 eV": 0.57, "0 to 1.5 eV": 0.41}, "shares_at_the_fermi_level_percent": {"Ni 3d": 79, "Sn 5p": 12, "Sn 5s": 2, "the rest": 7}, "states_at_the_fermi_level_per_eV_per_atom_of_its_element": {"Ni 3d": 0.69, "Sn 5s": 0.041, "Sn 5p": 0.31}}, "ground_state": {"method": "r²SCAN", "program": "our DFT code", "energy_above_hull_meV_per_atom": 56, "magnetic_order": "none"}, "notes_on_the_results": {"notes": ["Within 1.5 eV of the Fermi level the density of states, per eV and atom and averaged over about 0.1 eV, is highest (5.29) at −0.75 eV. It stays above half of that from −0.93 to −0.58 eV. Within 1.5 eV of the Fermi level it is lowest (0.28) at the upper end of that range.", "The remaining notes are on the crystal's structure and ground state.", "Another structure of this formula, a measured one (COD 9014799) in space group Pm-3m, lies 51 meV per atom below the crystal."]}, "run_times": {"this_property": ["Our DFT code, r²SCAN single point with density of states (4 atoms, 11×11×11 k-mesh, 19×19×19 k-mesh for the density of states): 5 s on 4 vCPUs (AMD EPYC)."]}}